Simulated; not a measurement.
{"title": "On LaF₃(0001), one La atom takes 2 tfac in exchange for the surface's halide", "sort": "ligand exchange", "process": "A model of a step in thermal atomic layer etching. Materials and reagents are varied systematically, so this pair needn't be a known or workable etch.", "surface": "LaF₃(0001). The reacting atom is one of the top La atoms, chosen for its low coordination. It starts with 9 F as neighbours, of which no F is terminal.", "notation": "Each energy is that of its equation's right side less the left, so it's negative where energy is released. What isn't in square brackets is a gas. tfac is trifluoroacetylacetonate.", "series": [{"series": "On fluorides and fluorinated surfaces, a metal atom takes 2 tfac in exchange for the surface's halide", "what_changes": "the surface", "here": "LaF₃(0001)"}, {"series": "On LaF₃(0001), one La atom takes 2 of an anionic ligand in exchange for the surface's halide", "what_changes": "the ligand", "here": "tfac"}, {"series": "On LaF₃(0001), one La atom takes one tfac after another", "what_changes": "their number", "here": 2}], "method": {"slab": "The slab was cut from the crystal, at r²SCAN+rVV10's lattice, as a stoichiometric and nonpolar one whose ending the learned potential PET-MAD chose. Both its sides were relaxed in r²SCAN+rVV10 before its lowest atoms were held. For this record DFT relaxed all but the 24 held atoms of the slab's 108 (La₂₇F₈₁), in a periodic cell of 12.39 by 12.39 Å at 60° (1.33 nm²) that is 30 Å high.", "dft": "Plane-wave PAW DFT in our DFT code, with a cutoff of 570 eV (around which the plane waves fade out), the Γ point alone, Gaussian smearing of 0.02 eV and a dipole correction. Each gas is one molecule in a box, at the same cutoff. Structures were converged on r²SCAN+rVV10's own forces, to 0.03 eV/Å unless a doubt says otherwise, by our optimiser, in which a learned potential only chooses the next point. Each energy is then a single point with a search for lower electronic states, magnetic ones included. The values in HSE06-D3(BJ), rev-vdW-DF2, RPBE and ωB97M-V are such single points on r²SCAN+rVV10's structures, and not those methods' own minima or saddles. RPBE has no dispersion term, so can put a state that dispersion binds, as it does a large adsorbed molecule, far too high.", "search": "Each changed surface was searched with the potential PET-MAD-S 1.6, learned from r²SCAN without spin, with D3(BJ) added, in 144 to 480 relaxations from random starts, short hot dynamics, ligands placed anew and hops of anions. Only forms in which every ligand is whole and bonded to the reacting atom, and no other metal atom has moved by over 1.6 Å, were counted. Those counts include a deeper search, from new starts and with more moves of anions, for the surface with 2 tfac on its La atom and 2 F fewer and the surface without its La atom and 3 F. The vacancy was also searched without the limit on moves, which gained 0.1 eV at most. More starts were then made from these states' forms and their relatives' (with other ligands, or more or fewer, on this slab or a like one), and most were first relaxed and ranked with a second learned potential. Such a start led DFT to the given form of [the surface with 2 tfac on its La atom and 2 F fewer]. This record's counts and times leave out that ranking, and the starts that weren't kept. Molecules' shapes and spins were searched with the learned potential OrbMol-v2. DFT relaxed the lowest one or few of each, and its own lowest is given. A lower form may exist.", "crystal": "The bulk crystal is LaF₃ in the space group P-3c1, relaxed in r²SCAN+rVV10, with a 4×4×3 mesh of k-points."}, "known_errors": ["This sort missed our check against the temperatures at which chlorosilanes and TiCl₄ begin to etch fluoride powders, which tests only an order. Over 17 cases, the energy of an atom's whole removal from one flat face in r²SCAN+rVV10 put 28 of 38 like pairs (74%) in the measured order, where the mark was 75% and chance gives 50%. Those cases rest on seven slabs, and no other ligand or sort of surface was tested.", "A search with twice the effort and another seed led DFT to a form of one of the changed surfaces over 0.1 eV lower in 11 of 46 repeated cases (by up to 1.33 eV). Those repeats were made without any deeper search. On halides, slabs with 1.5 to 2.1 times the atoms changed 12 cases' energies by 0.076 eV on average (2.1% of their mean size), and by at most 0.22. VASP, on the same structures and where it found the same total moments, changed 26 cases' energies by 0.035 eV on average (1.3% of their mean size), and by at most 0.18. A finer k-mesh changed 24 cases' energies by 0.007 eV on average (0.2% of their mean size), and by at most 0.08.", "With two or more ligands on the atom, one search alone can miss a far lower form. ", "Molecules and crystals passed our check of the changes between like cases, against measured or tabulated enthalpies, which include the vibrations that these energies lack. r²SCAN+rVV10's mean errors, with their shares of the enthalpies' mean size, were 0.17 eV (5%) for 19 sublimations of halides, 0.10 eV (9%) for 13 gaseous dimers and adducts, 0.31 eV (33%) for 9 gas reactions that each exchange two to four F for Cl (half of it from InF₃ alone) and 0.33 eV (35%) for 4 reactions that form gaseous acetylacetonates. In the first two groups its values mostly lie above the enthalpies. On r²SCAN+rVV10's structures the four shares were 4, 8, 50 and 52% in HSE06-D3(BJ); 11, 10, 39 and 46% in rev-vdW-DF2; 43, 42, 41 and 53% in RPBE; 4, 5, 35 and 24% in ωB97M-V.", "Energies are electronic ones, extrapolated to no smearing, with no zero-point, thermal or entropy terms and no spin–orbit coupling. They hold for this slab and coverage, and the slab's size wasn't varied for this case.", "These are differences between minima. No barrier was calculated, nor any decomposition of the ligands, and each gas is the one written molecule, though some would condense or form larger ones."], "doubts": ["Some of these results are doubtful; see the notes after them."], "values": [{"quantity": "energy to take up the last ligand from its acid", "definition": "[the surface with 1 tfac on its La atom and 1 F fewer] + Htfac → [the surface with 2 tfac on its La atom and 2 F fewer] + HF", "eV": {"r²SCAN+rVV10": -0.02, "HSE06-D3(BJ)": 0.02, "rev-vdW-DF2": 0.18, "ωB97M-V": -0.22}}, {"quantity": "energy for the atom to leave with its ligands", "definition": "[the surface with 2 tfac on its La atom and 2 F fewer] → [the surface without its La atom and 3 F] + LaF(tfac)₂", "eV": {"r²SCAN+rVV10": 5.83, "HSE06-D3(BJ)": 5.27, "rev-vdW-DF2": 4.64, "ωB97M-V": 6.1}}, {"quantity": "energy for the atom to leave as its plain halide", "definition": "[the starting surface] → [the surface without its La atom and 3 F] + LaF₃", "eV": {"r²SCAN+rVV10": 6.3, "HSE06-D3(BJ)": 5.88, "rev-vdW-DF2": 5.32, "RPBE": 3.04, "ωB97M-V": 6.5}, "agreement": "The 4 methods with dispersion agree on the sign, and span 1.18 eV, or 19% of r²SCAN+rVV10's value. RPBE, without dispersion, has the same sign as r²SCAN+rVV10."}, {"quantity": "energy of the whole removal from this site", "definition": "[the starting surface] + 2 Htfac → [the surface without its La atom and 3 F] + LaF(tfac)₂ + 2 HF", "eV": {"r²SCAN+rVV10": 5.59, "HSE06-D3(BJ)": 5.03, "rev-vdW-DF2": 4.76, "RPBE": 2.75, "ωB97M-V": 5.55}, "agreement": "The 4 methods with dispersion agree on the sign, and span 0.83 eV, or 15% of r²SCAN+rVV10's value. RPBE, without dispersion, has the same sign as r²SCAN+rVV10."}, {"quantity": "energy of the whole removal from the bulk crystal", "definition": "[one La atom's share of the bulk crystal] + 2 Htfac → LaF(tfac)₂ + 2 HF", "eV": {"r²SCAN+rVV10": 3.86, "HSE06-D3(BJ)": 3.56, "rev-vdW-DF2": 3.37, "RPBE": 2.08, "ωB97M-V": 3.78}, "agreement": "The 4 methods with dispersion agree on the sign, and span 0.49 eV, or 13% of r²SCAN+rVV10's value. RPBE, without dispersion, has the same sign as r²SCAN+rVV10."}], "notes": ["In the search for the surface with 2 tfac on its La atom and 2 F fewer, the learned potential met a form 0.23 eV below the given one, in which a ligand was no longer bonded to the reacting atom, and which DFT didn't calculate. That form was passed over, so the state may be metastable."], "states": {"about": "All of these are r²SCAN+rVV10's, unless a key names another method. An atom's number is its place in the cell, and a bonded neighbour is any atom within about 1.3 times the sum of the covalent radii. A slab's gap and edges are those of the whole thin slab at its k-points, surface states and underside included, so they aren't the material's own. Where a molecule has no bound empty level, its LUMO is a state of its box. The dipole is the whole cell's, and is positive where its positive end is on top. Numbers differ from state to state. Positions are those of the reacting atom, its ligands and their bonded neighbours, or of the atoms around a vacancy, with the vacuum along +z.", "each": [{"state": "the starting surface", "formula": "La₂₇F₈₁", "bonded_neighbours_Å": {"La27": "9 F at 2.37 to 2.97"}, "bonds_that_tie_it_to_the_surface_Å": {"La27": [2.37, 2.41, 2.42, 2.43, 2.48, 2.49, 2.51, 2.59, 2.97]}, "bader_charges_e": {"La27": 2.39}, "gap_eV": {"r²SCAN+rVV10": 6.93, "HSE06-D3(BJ)": 9.03}, "band_edges_from_the_vacuum_eV": {"r²SCAN+rVV10": {"highest_filled": -8.97, "lowest_empty": -2.04}, "HSE06-D3(BJ)": {"highest_filled": -10.04, "lowest_empty": -1.01}}, "dipole_e_Å": 0.01, "positions_Å": "La27 4.07 2.27 14.47; F65 6.55 1.16 13.26; F75 4.26 2.13 12.07; F83 3.93 4.47 13.26; F84 1.91 1.52 13.26; F85 4.13 0.00 13.67; F86 2.06 3.58 15.10; F87 6.19 3.58 14.66; F98 5.65 0.96 15.67; F99 2.54 0.83 15.67"}, {"state": "the surface with 1 tfac on its La atom and 1 F fewer", "formula": "La₂₇C₅H₄O₂F₈₃", "other_starts_relaxed_by_dft_lie_higher_by_eV": [0.0, 0.11, 0.12], "bonded_neighbours_Å": {"La27": "8 F at 2.42 to 2.96, O117 2.44, O108 2.65"}, "bonds_that_tie_it_to_the_surface_Å": {"La27": [2.42, 2.44, 2.45, 2.49, 2.51, 2.52, 2.64, 2.96]}, "ligands'_bonds_to_metal_atoms_Å": ["tfac: O108–La14 2.64, O108–La27 2.65, F112–La14 2.75, O117–La27 2.44"], "rise_from_its_starting_place_Å": 0.08, "bader_charges_e": {"La27": 2.39, "O108": -1.26, "O117": -1.22, "sum over the ligands": -0.78}, "gap_eV": {"r²SCAN+rVV10": 3.68, "HSE06-D3(BJ)": 4.56}, "dipole_e_Å": 0.41}, {"state": "the surface with 2 tfac on its La atom and 2 F fewer", "formula": "La₂₇C₁₀H₈O₄F₈₅", "other_starts_relaxed_by_dft_lie_higher_by_eV": [0.05, 0.05, 0.05, 0.06], "bonded_neighbours_Å": {"La27": "8 F at 2.39 to 2.84, O121 2.61, O107 2.69"}, "bonds_that_tie_it_to_the_surface_Å": {"La27": [2.39, 2.4, 2.44, 2.45, 2.45, 2.58, 2.83]}, "ligands'_bonds_to_metal_atoms_Å": ["tfac: O107–La14 2.70, O107–La27 2.69, F112–La27 2.84, O116–La14 2.42", "tfac: O121–La19 2.93, O121–La27 2.61, F126–La7 2.77, O130–La22 2.58"], "rise_from_its_starting_place_Å": 0.04, "bader_charges_e": {"La27": 2.39, "O107": -1.25, "O116": -1.24, "O121": -1.27, "O130": -1.24, "sum over the ligands": -1.6}, "gap_eV": {"r²SCAN+rVV10": 3.47, "HSE06-D3(BJ)": 4.34}, "band_edges_from_the_vacuum_eV": {"r²SCAN+rVV10": {"highest_filled": -6.22, "lowest_empty": -2.74}, "HSE06-D3(BJ)": {"highest_filled": -6.68, "lowest_empty": -2.34}}, "dipole_e_Å": 0.63}, {"state": "Htfac", "formula": "C₅H₅O₂F₃", "bonded_neighbours_Å": {"H1": "O11 1.02"}, "bader_charges_e": {"H1": 0.65, "O11": -1.19}}, {"state": "HF", "formula": "HF", "bonded_neighbours_Å": {"H1": "F2 0.92"}, "bader_charges_e": {"H1": 0.72, "F2": -0.72}}, {"state": "the surface without its La atom and 3 F", "formula": "La₂₆F₇₈", "other_starts_relaxed_by_dft_lie_higher_by_eV": [0.05, 0.15], "bonded_neighbours_Å": {"F82": "La15 2.37, La26 2.47, La14 2.67", "F73": "La25 2.37, La26 2.58, La24 2.66", "F81": "La5 2.45, La24 2.46, La22 2.61", "F94": "La7 2.43, La19 2.55, La25 2.61", "F84": "La19 2.33, La22 2.37", "F83": "La7 2.31, La14 2.42", "F95": "La14 2.32, La15 2.37", "La15": "8 F at 2.37 to 2.96"}, "gap_eV": {"r²SCAN+rVV10": 6.39, "HSE06-D3(BJ)": 8.53}, "dipole_e_Å": 0.2, "positions_Å": "La15 0.14 2.26 14.46; F73 4.30 2.24 11.92; F81 4.04 4.77 13.41; F82 2.01 1.29 13.35; F83 4.10 -0.75 15.29; F84 -5.83 3.83 15.07; F94 6.53 1.07 13.49; F95 1.17 0.60 15.81"}, {"state": "LaF(tfac)₂", "formula": "LaC₁₀H₈O₄F₇", "bonded_neighbours_Å": {"La1": "F2 2.10, O26 2.40, O12 2.40, O17 2.41, O3 2.41"}, "bader_charges_e": {"La1": 2.29, "F2": -0.75, "O3": -1.24, "O12": -1.26, "O17": -1.24, "O26": -1.26}, "homo_lumo_gap_eV": {"r²SCAN+rVV10": 3.45, "HSE06-D3(BJ)": 4.29}, "positions_Å": "La1 8.09 10.91 10.09; F2 6.28 10.70 9.05; O3 8.43 13.07 11.08; C4 8.46 13.53 12.26; C5 8.79 15.03 12.32; F6 9.99 15.25 11.76; F7 8.83 15.51 13.57; F8 7.88 15.73 11.63; C9 8.23 12.85 13.44; C10 7.89 11.48 13.49; C11 7.63 10.83 14.82; O12 7.79 10.74 12.47; H13 8.29 13.40 14.37; H14 7.74 11.51 15.65; H15 8.30 9.98 14.94; H16 6.61 10.42 14.81; O17 9.47 8.93 10.09; C18 10.56 8.60 9.55; C19 11.03 7.20 9.96; F20 11.20 7.13 11.29; F21 12.19 6.84 9.38; F22 10.11 6.28 9.62; C23 11.34 9.34 8.68; C24 10.99 10.63 8.23; C25 11.88 11.34 7.25; O26 9.94 11.24 8.60; H27 12.26 8.90 8.31; H28 12.77 10.77 7.00; H29 12.17 12.31 7.68; H30 11.31 11.56 6.35"}, {"state": "LaF₃", "formula": "LaF₃", "bonded_neighbours_Å": {"La1": "F2 2.10, F3 2.10, F4 2.10"}, "bader_charges_e": {"La1": 2.24, "F4": -0.75}}]}, "notes_on_the_results": {"doubts": ["In the surface with 2 tfac on its La atom and 2 F fewer the ligands come within 2.9 Å of their periodic images, so its energy is that of a crowded layer."]}, "run_times": ["r²SCAN+rVV10 relaxation in our DFT code, with the learned potential PET-MAD choosing the steps, 16 runs (104 to 134 atoms): 36 to 297 s each on 16 vCPUs (AMD EPYC, AMD EPYC 9755, Intel Xeon).", "r²SCAN+rVV10 single point in our DFT code, with a search for lower electronic states, 16 runs (104 to 134 atoms): 54 to 214 s each on 16 vCPUs (AMD EPYC, AMD EPYC 9755, Intel Xeon).", "search for low forms with the learned potential PET-MAD and D3(BJ), 7 runs (104 to 134 atoms): 1,520 to 3,953 s each on 16 vCPUs (AMD EPYC, Intel Xeon).", "search for low forms with the learned potential PET-MAD and D3(BJ) (108 atoms): 1,878 s on 32 vCPUs (AMD EPYC).", "rev-vdW-DF2 single point in our DFT code, with a search for lower electronic states, 5 runs (104 to 134 atoms): 42 to 219 s each on 16 vCPUs (AMD EPYC, AMD EPYC 9755, Intel Xeon).", "RPBE single point in our DFT code, with a search for lower electronic states, 5 runs (104 to 134 atoms): 34 to 150 s each on 16 vCPUs (AMD EPYC, AMD EPYC 9755).", "HSE06-D3(BJ) single point in our DFT code, with a search for lower electronic states, 4 runs (104 to 134 atoms): 15 to 26 s each on one H100.", "ωB97M-V single point in our DFT code, with a search for lower electronic states, 3 runs (104 to 108 atoms): 33 to 36 s each on one H200.", "ωB97M-V single point in our DFT code, with a search for lower electronic states, 2 runs (121 to 134 atoms): 50 s each on one H100.", "search for a molecule's low forms with the learned potential OrbMol-v2, 4 runs (2 to 30 atoms): 16 to 207 s each on 8 vCPUs (AMD EPYC).", "r²SCAN+rVV10 relaxation of a molecule in our DFT code, with the learned potential OrbMol-v2 choosing the steps, 4 runs (2 to 30 atoms): 12 to 96 s each on 16 vCPUs (AMD EPYC, Intel Xeon).", "r²SCAN+rVV10 single point of a molecule in our DFT code, with a search for lower electronic states, 2 runs (15 to 30 atoms): 43 to 161 s each on 16 vCPUs (AMD EPYC, AMD EPYC 9755).", "rev-vdW-DF2 single point of a molecule in our DFT code, with a search for lower electronic states, 2 runs (15 to 30 atoms): 20 to 104 s each on 16 vCPUs (AMD EPYC, AMD EPYC 9755).", "RPBE single point of a molecule in our DFT code, with a search for lower electronic states, 2 runs (15 to 30 atoms): 10 to 44 s each on 16 vCPUs (AMD EPYC, Intel Xeon 6975P-C).", "HSE06-D3(BJ) single point of a molecule in our DFT code, with a search for lower electronic states (15 atoms): 19 s on one H200.", "ωB97M-V single point of a molecule in our DFT code, with a search for lower electronic states (15 atoms): 22 s on one H200.", "r²SCAN+rVV10 single point of a molecule in our DFT code, with a search for lower electronic states, 2 runs (2 to 4 atoms): 30 to 32 s each on 8 vCPUs (AMD EPYC).", "rev-vdW-DF2 single point of a molecule in our DFT code, with a search for lower electronic states, 2 runs (2 to 4 atoms): 18 to 22 s each on 8 vCPUs (AMD EPYC).", "RPBE single point of a molecule in our DFT code, with a search for lower electronic states, 2 runs (2 to 4 atoms): 9 to 13 s each on 8 vCPUs (AMD EPYC).", "HSE06-D3(BJ) single point of a molecule in our DFT code, with a search for lower electronic states, 2 runs (2 to 4 atoms): 19 to 27 s each on 8 vCPUs (AMD EPYC).", "ωB97M-V single point of a molecule in our DFT code, with a search for lower electronic states, 2 runs (2 to 4 atoms): 66 to 84 s each on 8 vCPUs (AMD EPYC).", "HSE06-D3(BJ) single point of a molecule in our DFT code, with a search for lower electronic states (30 atoms): 15 s on one H100.", "ωB97M-V single point of a molecule in our DFT code, with a search for lower electronic states (30 atoms): 56 s on one H100.", "HSE06-D3(BJ) single point in our DFT code, with a search for lower electronic states (104 atoms): 16 s on one H200.", "r²SCAN+rVV10 single point of the bulk crystal in our DFT code, with a search for lower electronic states (24 atoms): 11 s on 16 vCPUs (AMD EPYC).", "rev-vdW-DF2 single point of the bulk crystal in our DFT code, with a search for lower electronic states (24 atoms): 9 s on 16 vCPUs (AMD EPYC).", "RPBE single point of the bulk crystal in our DFT code, with a search for lower electronic states (24 atoms): 9 s on 16 vCPUs (AMD EPYC).", "HSE06-D3(BJ) single point of the bulk crystal in our DFT code, with a search for lower electronic states (24 atoms): 364 s on 16 vCPUs (AMD EPYC).", "ωB97M-V single point of the bulk crystal in our DFT code, with a search for lower electronic states (24 atoms): 36 s on one H200."]}